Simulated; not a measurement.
{"formula": "PdN2Se", "space_group": "Cmcm", "property": "surface energy and work function", "of": {"face": "(0 1 0)", "termination": "2 N, with Se at 2.72 Å beneath it as cut"}, "method": {"name": "r²SCAN+rVV10 on a slab", "program": "dft", "known_error": "In our r²SCAN tests, work functions were 0.2 eV too low on average and up to 0.7 (37 faces of 16 crystals), and five elements' mean surface energies within 21% of measurement; compounds' are untested."}, "notes": ["The surface stress is rough: in our test on one face of a metal, it went from 0.8 to 1.9 N/m with the mesh and the thickness.", "Layers, chains or molecules can stay where the learned potential left them, with forces under the limit, so the outer atoms' moves are unsure.", "The cut breaks no bond between nearest neighbours.", "The slab is bare and stoichiometric. A learned potential (PET-OMat) chose its cut and starting positions, from which r²SCAN+rVV10 relaxed it. A reconstruction may have been missed, and no other thickness was tried."], "caution": "The crystal's structure or ground state is in some doubt; see the notes after the results.", "values": {"surface_energy_J_per_m2": 0.059, "cleavage_energy_meV_per_A2": 7.4, "work_function_eV": 5.21, "tensile_surface_stress_averaged_over_directions_N_per_m": 0.0, "outer_atoms_move_out_from_slab_middle_A": {"N": 0.0}}, "structure": {"cell": {"a": 3.322, "b": 20.325, "c": 5.486}, "sites": [["Pd", "4a", 0, 0, 0], ["N", "8f", 0, 0.3044, 0.1503], ["Se", "4c", 0, 0.5619, 0.25]], "relaxed_in": "r²SCAN+rVV10", "starting_structure": "a calculated one from the Alexandria database", "slab": {"atoms": 16, "thickness_A": 20.3, "surface_cell": {"a": 3.32, "b": 5.49, "gamma": 90.0}}}, "ground_state": {"method": "r²SCAN+rVV10", "program": "dft", "energy_above_hull_meV_per_atom": 118, "magnetic_order": "none"}, "notes_on_the_results": {"notes": ["Another cut of this face gives 0.063 J/m², as the mean of its two sides.", "The remaining notes are on the crystal's structure and ground state.", "The crystal's relaxation began in space group C2/m with 8 atoms in the primitive cell, and ended within 0.03 Å of the higher symmetry of space group Cmcm.", "The ground state's bands, in r²SCAN+rVV10, touch or overlap only slightly, and that functional can close a real gap."]}, "run_times": {"this_property": ["The learned potential PET-OMat, first guess at the structure, which DFT may not use (8 atoms): 7 s on 4 vCPUs (AMD EPYC).", "The learned potential PET-OMat, screening and relaxations of candidate slabs (at most 112 atoms, 14 faces): 12 min on 16 vCPUs (AMD EPYC).", "r²SCAN+rVV10 relaxation in a fixed cell, 2 runs (16 atoms, 77 k-points, cell with vacuum): 46 s (2 steps) and 52 s (5 steps) on 16 vCPUs (Intel Xeon).", "r²SCAN+rVV10 single point, 3 runs: from 27 s to 49 s (both of those: 16 atoms, 170 k-points, cell with vacuum) on 16 vCPUs (Intel Xeon), summing to 2.0 min.", "Together these used 4.2 vCPU-hours.", "These runs were for 2 cuts of its faces together."]}}